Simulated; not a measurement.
{"formula": "MgSiB", "space_group": "R3m", "property": "plasma frequency and Fermi velocity", "method": {"name": "r²SCAN", "program": "The DFT code and BoltzTraP2 26.3.1", "known_error": "In our tests on 28 metals, its plasma frequencies missed the measured ones by 13% in the median and were mostly too high, most of all in the magnets Fe and FeSn, at 1.7 and 2.6 times the measured."}, "notes": ["BoltzTraP2 interpolated the bands from 1272 irreducible k-points. The sums over the Fermi surface are at 300 K, without spin–orbit coupling. The plasma frequency is Drude's, unscreened. All electrons are taken to have one mean free path λ, which isn't calculated. Correlations that make electrons heavier are left out."], "structure": {"cell": {"a": 3.42, "c": 12.438}, "sites": [["Mg", "3a", 0, 0, 0], ["Si", "3a", 0, 0, 0.497], ["B", "3a", 0, 0, 0.7996]], "relaxed_in": "r²SCAN", "starting_structure": "a calculated one from the Alexandria database"}, "values": {"plasma_frequency_eV": 6.43, "rms_fermi_velocity_1e5_m_per_s": 11.3, "resistivity_times_mean_free_path_1e-16_ohm_m2": 13.6, "lowest_plasma_frequency_eV": 5.81, "highest_plasma_frequency_eV": 7.51, "resistivity_times_mean_free_path_along_best_axis_1e-16_ohm_m2": 10.2, "resistivity_times_mean_free_path_along_worst_axis_1e-16_ohm_m2": 16.3}, "ground_state": {"method": "r²SCAN", "program": "dft", "energy_above_hull_meV_per_atom": 103, "magnetic_order": "none"}, "notes_on_the_results": {"notes": ["The plasma frequency is 5.81 eV in the ab plane and 7.51 along c, with a root mean square of 6.43. On their own k-mesh, these sums have 0.17 states per eV and atom at the Fermi level.", "The resistivity times λ is 16.3 × 10⁻¹⁶ Ω m² in the ab plane and 10.2 along c, with a harmonic mean of 13.6.", "The remaining notes are on the crystal's structure and ground state.", "The crystal's relaxation began in space group Cm with 3 atoms in the primitive cell, and ended within 0.03 Å of the higher symmetry of space group R3m."]}, "run_times": {"this_property": ["r²SCAN single point with band energies, 3 runs (3 atoms, 1,008 k-points): from 13 s (bands at 472 k-points) to 26 s (bands at 1,272 k-points) on 4 vCPUs, summing to 52 s.", "BoltzTraP2, band interpolation and Boltzmann transport, 2 runs (3 atoms, 1 band): 4 s (472 irreducible k-points) and 7 s (1,272 irreducible k-points) on 4 vCPUs (Intel Xeon).", "Together these used 4.2 vCPU-minutes."]}}